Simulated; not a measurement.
{"formula": "CuGaTe2", "space_group": "I-42d", "property": "relaxed structure and ground state", "method": {"name": "PBE", "program": "VASP 6.6.1", "in_general": "The crystal is relaxed with density functional theory in VASP, a plane-wave PAW code, using PBE, a GGA functional, with spin. DFT starts from a learned potential's guess (PET-MAD or PET-OMat) where that lies near the starting structure, and from the starting structure too where the guess goes far. A few collinear magnetic orders are tried wherever a moment survives, and the relaxation keeps the starting symmetry unless such an order lowers it. All this is at 0 K, for perfectly ordered crystals, without zero-point energy, spin–orbit coupling, a Hubbard U or long-range dispersion forces. VASP gives the energies, forces and stresses, and our own optimiser moves the atoms and the cell, with the stress corrected for the finite cutoff.", "caveats": ["Spin–orbit coupling, which is left out, may narrow or close this gap. In our tests on 257 tellurides, pooled over methods from PBE and r²SCAN to hybrids and G₀W₀, it took 0.2 eV off the gap in the median, and up to 0.6."]}, "structure": {"cell": {"a": 6.094, "c": 12.169}, "sites": [["Cu", "4a", 0, 0, 0], ["Ga", "4b", 0, 0, 0.5], ["Te", "8d", 0.2369, 0.25, 0.125]], "relaxed_in": "PBE", "starting_structure": "a calculated one from the Materials Project", "before_relaxation": {"space_group": "I-42d", "cell": {"a": 6.025, "c": 12.025}, "sites": [["Cu", "4a", 0, 0, 0], ["Ga", "4b", 0, 0, 0.5], ["Te", "8d", 0.2386, 0.25, 0.125]]}}, "values": {"volume_Å3_per_atom": 28.25, "density_g_per_cm3": 5.71, "formation_energy_eV_per_atom": -0.281, "band_gap_eV": 0.17, "least_direct_gap_eV": 0.17, "magnetic_order": "none"}, "measured": ["Measured at an unlisted temperature: a = 5.994 Å and c = 11.910 Å (Hahn et al., Zeitschrift für anorganische und allgemeine Chemie 271, 153, 1953; COD 1542204). The relaxed volume is 5.6% larger. Only the cell is compared, since that entry's coordinates are uncertain."], "notes_on_the_results": {"notes": ["Relaxed CuGaTe₂: space group I-42d, 8 atoms in the primitive cell, 28.25 Å³ per atom, 5.71 g/cm³", "Neighbours: Cu has 4 Te at 2.59 Å [CuTe₄ tetrahedron]. Ga has 4 Te at 2.68 Å [GaTe₄ tetrahedron]. Te has 2 Cu at 2.59 Å and 2 Ga at 2.68 Å.", "Formation energy: −0.281 eV per atom, from fcc Cu (space group Fm-3m), α-Ga (space group Cmce) and trigonal Te (space group P3_121).", "Magnetism: no moments survive from a start with parallel spins.", "Band gap (PBE): 0.17 eV, direct, at Γ. Spin–orbit coupling, which is left out, may narrow or close this gap. In our tests on 257 tellurides, pooled over methods from PBE and r²SCAN to hybrids and G₀W₀, it took 0.2 eV off the gap in the median, and up to 0.6."]}, "run_times": {"this_calculation": ["VASP, PBE single point, 3 runs (8 atoms): from 24 s (3×3×3 k-mesh, spin-polarised, light settings) to 44 s (128 k-points) on 16 vCPUs (AMD EPYC), summing to 1.8 min.", "The learned potential PET-OMat, finite-difference Hessian to precondition DFT's relaxation (8 atoms): 15 s on 4 vCPUs (Intel Xeon).", "VASP, PBE relaxation (8 atoms, 75 k-points, 2 steps): 31 s on 16 vCPUs (Intel Xeon).", "VASP, PBE single point with band energies (8 atoms, 5×5×5 k-mesh, bands at 76 k-points): 65 s on 16 vCPUs (Intel Xeon).", "Together these used 56 vCPU-minutes."]}}